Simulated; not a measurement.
{"formula": "Pb2InTaO6", "space_group": "C2/m", "property": "orbital make-up of the electronic states", "method": {"name": "r²SCAN, with Löwdin's projections of the states", "program": "our DFT code", "known_error": "In our tests on 61 crystals, our DFT code and VASP agreed within 0.05 eV on a centre and 1 point on a share nine times in ten, but another choice of orbitals often changes a share by 10 to 60% of itself, and typically moves a centre by 0.1 eV, or by 0.3 for an early metal's d and 0.7 for a metal's p."}, "notes": ["Our DFT code projects the states on free atoms' orbitals, made orthogonal by Löwdin's method, and our own script averages over energy, so counts and shares are approximate.", "A shell's centre is the mean energy of the middle 80% of its filled states, over all its element's atoms, and its marks are the means around their 10% and 90% points. Its count includes its share of the bonds, so a formally empty shell has one too.", "What a shell has below the lowest energy that is counted, as in the 2s bands of N, O and F, is left out, so its count can be short.", "Energies are from the valence-band top, and states are counted down to −12 eV, or −17 for Pb 6s and In 5s. A shell may have gaps between its marks, so its centre is a mean and needn't be a level. Weight in a distant band can pull a mark far out, and the centre too.", "The shares of the highest filled and the lowest empty state are means over any states that are degenerate with them. Those within 0.3 eV can differ, since a flatter band nearby can outweigh that state.", "The rest of the states lies in shells that aren't named, such as most elements' outer s, or in no orbital, as between the atoms. Most metals' empty p shells aren't projected on, so their neighbours' counts and shares take in part of that weight.", "These states are calculated without spin–orbit coupling, which would split In 5p, Pb 6p and Ta 5d.", "The remaining notes are on the crystal's structure and ground state.", "The gap in r²SCAN is typically 20 to 30% too narrow, by our tests.", "With spin–orbit coupling a gap in r²SCAN is usually too narrow, so it needn't be nearer the real one than the gap without."], "values": {"filled_shells": {"Pb 6s": {"electrons_per_atom": 1.9, "centre_eV": -5.59, "lower_mark_eV": -7.3, "upper_mark_eV": -0.6}, "Pb 6p": {"electrons_per_atom": 0.8, "centre_eV": -3.16, "lower_mark_eV": -4.8, "upper_mark_eV": -1.4}, "In 5s": {"electrons_per_atom": 0.5, "centre_eV": -5.75, "lower_mark_eV": -6.3, "upper_mark_eV": -3.5}, "In 5p": {"electrons_per_atom": 0.7, "centre_eV": -4.44, "lower_mark_eV": -7.1, "upper_mark_eV": -2.0}, "Ta 5d": {"electrons_per_atom": 2.3, "centre_eV": -3.94, "lower_mark_eV": -6.3, "upper_mark_eV": -1.9}, "O 2p": {"electrons_per_atom": 4.9, "centre_eV": -2.41, "lower_mark_eV": -5.1, "upper_mark_eV": -0.8}}, "shares_within_0.3_eV_of_the_valence_band_top_percent": {"O 2p": 77, "Pb 6s": 18, "Pb 6p": 1, "Ta 5d": 1, "the rest": 2}, "shares_within_0.3_eV_of_the_conduction_band_bottom_percent": {"Pb 6p": 68, "O 2p": 6, "Ta 5d": 5, "In 5s": 2, "the rest": 18}, "shares_of_the_highest_filled_state_percent": {"O 2p": 73, "Pb 6s": 25, "Pb 6p": 1, "the rest": 1}, "shares_of_the_lowest_empty_state_percent": {"Pb 6p": 69, "Ta 5d": 5, "O 2p": 4, "In 5s": 2, "the rest": 20}}, "structure": {"cell": {"a": 9.931, "b": 5.778, "c": 5.846, "beta": 125.37}, "sites": [["Pb", "4i", 0.2479, 0, 0.7306], ["In", "2a", 0, 0, 0], ["Ta", "2d", 0, 0.5, 0.5], ["O", "4i", 0.2618, 0, 0.1909], ["O", "8j", 0.0435, 0.2573, 0.3063]], "relaxed_in": "r²SCAN", "starting_structure": "a calculated one, made by putting other elements into a structure from the Materials Project or the Crystallography Open Database and relaxing it with the learned potential PET-OMat"}, "ground_state": {"method": "r²SCAN", "program": "our DFT code", "energy_above_hull_meV_per_atom": 38, "magnetic_order": "none"}, "run_times": {"this_property": ["Our DFT code, r²SCAN single point with density of states (10 atoms, 6×6×6 k-mesh, 14×14×14 k-mesh for the density of states): 31 s on 16 vCPUs (Intel Xeon)."]}}